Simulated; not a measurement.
{"formula": "La4SiO8", "space_group": "Pnma", "property": "point defect", "of": {"defect": "As on Si's site"}, "method": {"name": "HSE06 supercell at one k-point, with the atoms held where r²SCAN left them after a search in PBEsol, and corrected for its size", "program": "VASP 6.6.1, with our DFT code for the band gap and the permittivities, and pydefect 0.10.1 for the correction"}, "notes": ["Charges from +1 to −3 were calculated, in a supercell of 104 atoms whose images lie 9.6 Å apart. There, at one mean-value k-point, away from Γ, VASP relaxed 20 defect structures with PBEsol, and then, with r²SCAN, the best at each charge that the defect held. A relaxation stops, often at its first step in the second functional, once it is predicted to gain under 4 meV more in the first or 8 meV in the second, and that gain is counted. One that runs out of steps may have up to 50 meV left. The size correction (after Kumagai and Oba) uses a static permittivity of 15.2 to 19.7 by axis.", "Only the nearest neighbours are listed, so longer bonds may be left out.", "The remaining notes are on the crystal's structure and ground state.", "The gap in r²SCAN is typically 20 to 30% too narrow, by our tests."], "caution": "Some of these results are doubtful; see the notes after them.", "values": {"host_band_gap_eV": 5.7, "stable_charges": [1, -1, -3], "transition_levels": [{"charges": "+1/-1", "above_valence_band_eV": 3.19, "below_conduction_band_eV": 2.51}, {"charges": "-1/-3", "above_valence_band_eV": 4.43, "below_conduction_band_eV": 1.27}]}, "structure": {"cell": {"a": 18.127, "b": 7.642, "c": 5.795}, "sites": [["La", "4c", 0.0095, 0.25, 0.0124], ["La", "4c", 0.2185, 0.25, 0.0275], ["La", "8d", 0.1053, 0.0085, 0.514], ["Si", "4c", 0.3082, 0.25, 0.4927], ["O", "4c", 0.1166, 0.25, 0.2592], ["O", "4c", 0.1246, 0.25, 0.7688], ["O", "4c", 0.3386, 0.25, 0.7605], ["O", "4c", 0.3764, 0.25, 0.3014], ["O", "8d", 0.0043, 0.5148, 0.26], ["O", "8d", 0.2409, 0.5747, 0.9328]], "relaxed_in": "r²SCAN", "starting_structure": "a guess, made by putting other elements into another crystal's structure, and relaxing or resizing it with learned potentials"}, "ground_state": {"method": "r²SCAN", "program": "our DFT code", "energy_above_hull_meV_per_atom": 0, "magnetic_order": "none"}, "notes_on_the_results": {"notes": ["VASP then ran HSE06 on five of the defect's structures and on the perfect cell, with the atoms held. Those are the states that were stable in r²SCAN or might become so, and the hybrid hasn't tested any other charge. The valence-band top is the perfect cell's highest level, moved by r²SCAN's step from its k-point to the true top, and the gap of 5.7 eV is HSE06's by our DFT code.", "As the Fermi level rises through the gap, the defect's charge goes from +1 to −1, then −3. (+1/−1) lies 3.19 eV above the valence-band top and 2.51 eV below the conduction-band bottom. It takes more than one electron at once (negative U), and there the charge 0 lies 0.75 eV higher. (−1/−3) lies 4.43 eV above the valence-band top and 1.27 eV below the conduction-band bottom. It takes more than one electron at once (negative U), and there the charge −2 lies 0.44 eV higher.", "Counting from the valence-band top, the study from r²SCAN's energies, in the same gap, has (+1/−1) at 3.11 eV; (−1/−3) at 4.28 eV.", "At a charge of +1, it has 4 O at 1.70 Å, where Si had 4 O at 1.65 Å. At a charge of −1, it has 3 O at 1.80 Å, where Si had 4 O at 1.65 Å (of which 1 O is now 2.77 Å away), and one O atom has moved 1.0 Å away from the defect's site. At a charge of −3, it has 2 O at 1.87 to 1.93 Å, where Si had 4 O at 1.65 Å (of which 2 O are now 2.57 to 3.18 Å away), and lies 0.7 Å off the site, and 2 O atoms have moved 0.9 to 1.0 Å away from the defect's site.", "Much of the conduction-band bottom lies on La, whose 4f levels r²SCAN misplaces, so the defect's levels are less sure than usual.", "HSE06 often makes so wide a gap too narrow, by a few tenths of an eV or, in the widest, by over 2 eV, so levels may lie further from one edge or both than is given, and one just inside the true gap may be missed."], "on_the_method": {"known_error": "Twenty donors' levels were 0.13 eV from measured ones on average, but the eight deeper than 0.1 eV were 0.3 off and the worst 1.2."}}, "run_times": {"this_property": ["Our DFT code, r²SCAN single point (52 atoms, 12 k-points): 14 s on 4 vCPUs (AMD EPYC).", "Our DFT code, HSE06 single point with band energies (52 atoms, 8 k-points, bands at 2 k-points): 5.4 min on 32 vCPUs (AMD EPYC).", "Our DFT code, r²SCAN single point with band energies (52 atoms, 30 k-points, bands at 4 k-points): 11 s on 16 vCPUs (AMD EPYC).", "Our DFT code, r²SCAN DFPT Γ-point phonons, permittivity and Born charges with their ground state (52 atoms, 12 k-points, further k-points of its own for the field's response): 3.9 min on 16 vCPUs (Intel Xeon).", "pydefect, finite-size charge corrections, 26 runs: 2 to 4 s each on 4 vCPUs, summing to 74 s.", "Its runs, timed or not, include those on the perfect crystal, and the semilocal search for the defect's structures."]}}